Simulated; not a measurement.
{"material": "PdSn₃ on β-Ga₂O₃(001)", "family": "contacts to zinc oxide and gallium oxide", "design": {"semiconductor": "beta-Ga2O3", "face": "(001)", "contact": "PdSn3"}, "name": "PdSn₃ on β-Ga₂O₃(001)", "semiconductor": "beta-Ga2O3", "semiconductor_face": "(001)", "contact": "PdSn3", "contact_structure": "relaxed from COD 1536193", "contact_space_group": "Cmce", "spin": "none, so any magnetic order is left out", "terminating_element": null, "segregated_element": null, "method": "Periodic cells of alternating semiconductor and contact, each with two interfaces and its own orientation of the contact, which takes the strain. The learned potential PET-MAD chose each cell's endings and arrangement. The DFT code then relaxed all but the semiconductor's middle in r²SCAN (PAW, 480 eV). A barrier joins r²SCAN's Fermi level to the bulk's HSE06 band edges through the electrostatic potential in that middle. It and the interface energy are means of the cell's two interfaces. The interface energy is against the bulk semiconductor and the strained contact, whose strain energy is the learned potential's, at the chemical potentials given, which are in the middle of any range that is left free, and against the pure element for any added atoms. That with no reservoir has each cell at the potentials that favour it least, of those that the two crystals allow. A relaxation has settled once its forces are under 0.12 eV/Å and the next step promises under 0.03 eV, or once they are under 0.35 eV/Å and two steps have gained under 0.03 eV.", "check_against_measurements": {"summary": "This method failed its comparison with measurements on such contacts. Against published electron barriers of 28 contacts on ZnO and β-Ga₂O₃, it was 0.57 eV off (root mean square), and 0.28 eV too low on average. The difference between two contacts was 0.75 eV off, which is worse than the 0.25 eV of predicting none, as it makes barriers vary with the metal far more than measured ones do. Compounds and interface energies are unchecked. That comparison came before the search was made to favour stoichiometric faces, and a rerun of most of its cases was still worse than predicting none. The calculated gaps of ZnO and β-Ga₂O₃ are only 2.50 and 4.19 eV, against a measured 3.35 (as quoted in Allen's thesis, University of Canterbury, 2008) and 4.88 (as quoted by Mock et al., Physical Review B 96, 245205, 2017), so hole barriers are probably too low. So these values are this method's, and aren't known to be a real contact's.", "properties": {}}, "notes": ["every interface is clean and at 0 K; the search lets the outer 3 to 4 Å of each crystal mix, which for a reactive metal can take up most or all of the contact, as that may be only 11 Å thick", "the search is short and can miss the lowest arrangement, and the barriers have no image lowering or band bending", "the k-mesh is shifted to leave out the zone's centre, so states at a band's very edge aren't sampled; a negative barrier means that the Fermi level lies in the band, and its size is rough", "in choosing the cells, any more or less O than a stoichiometric face has was priced at whichever end of the semiconductor's range of chemical potentials favours it least"], "caution": "Some of these results are doubtful; see the notes after them.", "electron_barrier_eV": 1.21, "hole_barrier_eV": 2.97, "hse06_band_gap_eV": 4.19, "interface_energy_J_per_m2": 1.08, "interface_energy_with_no_reservoir_J_per_m2": 1.18, "values_are": "means over the cells", "cells_without_a_result": 0, "barrier_standard_error_eV": 0.19, "barrier_standard_error_is": "from the 0.27 eV by which such a contact's cells usually scatter", "chemical_potentials_against_the_elements_eV": {"Ga": -2.61, "O": -1.74, "Pd": -0.6, "Sn": -0.2}, "cells": [{"contact_face": "(001)", "contact_strains_percent": [5.9, -6.2], "area_angstrom2": 55.9, "formula": "Ga48O72Pd11Sn27", "electron_barrier_eV": 1.28, "hole_barrier_eV": 2.91, "interface_energy_J_per_m2": 1.29, "k_mesh": [4, 4, 1], "largest_force_eV_per_angstrom": 0.09, "relaxation_settled": true, "thickest_mixed_layer_angstrom": 0.0, "contact_atoms": 38, "contact_atoms_over_3.6_angstrom_from_the_semiconductors": 28, "structure_from_the_learned_potential": {"lattice_angstrom": [[-1.519, 6.128, 0.0], [-9.115, 0.0, 0.0], [-1.023, -0.24, 38.693]], "species": ["Pd", "Sn", "Sn", "Sn", "Sn", "Sn", "Sn", "Pd", "Pd", "O", "O", "O", "Ga", "Ga", "Ga", "O", "O", "O", "Ga", "Ga", "Ga", "O", "O", "O", "O", "O", "O", "Ga", "Ga", "Ga", "O", "O", "O", "Ga", "Ga", "Ga", "O", "O", "O", "O", "O", "O", "Ga", "Ga", "Ga", "O", "O", "O", "Ga", "Ga", "Ga", "O", "O", "O", "O", "O", "O", "Ga", "Ga", "Ga", "O", "O", "O", "Ga", "Ga", "Ga", "O", "O", "O", "O", "O", "O", "Ga", "Ga", "Ga", "O", "O", "O", "Ga", "Ga", "Ga", "O", "O", "O", "O", "O", "O", "Ga", "Ga", "Ga", "O", "O", "O", "Ga", "Ga", "Ga", "O", "O", "O", "O", "O", "O", "Ga", "Ga", "Ga", "O", "O", "O", "Ga", "Ga", "Ga", "O", "O", "O", "O", "O", "O", "Ga", "Ga", "Ga", "O", "O", "O", "Ga", "Ga", "Ga", "O", "O", "O", "Sn", "Pd", "Sn", "Sn", "Pd", "Pd", "Sn", "Sn", "Sn", "Sn", "Sn", "Sn", "Pd", "Pd", "Sn", "Sn", "Sn", "Sn", "Sn", "Sn", "Pd", "Pd", "Sn", "Sn", "Sn", "Sn", "Sn", "Sn", "Pd"], "cartesian_positions_angstrom": [[-2.674, 1.236, -14.752], [-4.947, 4.817, -14.097], [-1.373, 3.57, -13.933], [-7.618, 1.913, -13.748], [-0.98, 0.316, -12.698], [-4.446, 1.454, -12.534], [-8.363, 5.138, -12.441], [-3.288, 3.865, -12.188], [-6.181, 3.549, -12.16], [-4.524, 0.282, -10.778], [-7.511, 0.086, -10.745], [-1.5, 0.264, -10.704], [-1.64, 3.375, -10.266], [-7.604, 3.352, -10.126], [-4.552, 3.354, -10.07], [-9.162, 2.394, -10.052], [-6.091, 2.351, -9.699], [-3.05, 2.349, -9.595], [-9.09, 0.467, -9.516], [-6.056, 0.444, -9.495], [-3.03, 0.462, -9.483], [-1.518, 4.691, -8.89], [-4.57, 4.732, -8.827], [-7.583, 4.697, -8.836], [-7.619, 0.628, -8.142], [-1.491, 0.612, -8.104], [-4.576, 0.603, -8.093], [-9.125, 4.841, -7.437], [-3.028, 4.86, -7.404], [-6.08, 4.858, -7.376], [-9.112, 2.928, -7.179], [-6.075, 2.951, -7.07], [-3.044, 2.966, -7.029], [-1.522, 1.958, -6.801], [-7.597, 1.95, -6.798], [-4.556, 1.95, -6.783], [-1.505, 5.207, -6.274], [-7.618, 5.213, -6.269], [-4.553, 5.235, -6.259], [-7.6, 1.481, -5.036], [-4.56, 1.464, -5.023], [-1.513, 1.483, -5.034], [-1.519, 4.751, -4.484], [-7.596, 4.751, -4.484], [-4.557, 4.751, -4.484], [-9.115, 3.757, -4.196], [-6.076, 3.757, -4.196], [-3.038, 3.757, -4.196], [-9.115, 1.848, -3.866], [-6.076, 1.848, -3.866], [-3.038, 1.848, -3.866], [-1.519, 6.085, -3.178], [-7.596, 6.085, -3.178], [-4.557, 6.085, -3.178], [-7.596, 2.013, -2.462], [-4.557, 2.013, -2.462], [-1.519, 2.013, -2.462], [-7.596, 0.123, -1.775], [-4.557, 0.123, -1.775], [-1.519, 0.123, -1.775], [-9.115, 4.341, -1.445], [-6.076, 4.341, -1.445], [-3.038, 4.341, -1.445], [-7.596, 3.348, -1.156], [-4.557, 3.348, -1.156], [-1.519, 3.348, -1.156], [-9.115, 0.476, -0.616], [-6.076, 0.476, -0.616], [-3.038, 0.476, -0.616], [-7.596, 2.88, 0.616], [-4.557, 2.88, 0.616], [-1.519, 2.88, 0.616], [-9.115, 0.008, 1.156], [-6.076, 0.008, 1.156], [-3.038, 0.008, 1.156], [-9.115, 5.143, 1.445], [-6.076, 5.143, 1.445], [-3.038, 5.143, 1.445], [-9.115, 3.233, 1.775], [-6.076, 3.233, 1.775], [-3.038, 3.233, 1.775], [-9.115, 1.343, 2.462], [-6.076, 1.343, 2.462], [-3.038, 1.343, 2.462], [-7.596, 3.399, 3.178], [-4.557, 3.399, 3.178], [-1.519, 3.399, 3.178], [-7.596, 1.509, 3.866], [-4.557, 1.509, 3.866], [-1.519, 1.509, 3.866], [-9.115, 5.727, 4.196], [-6.076, 5.727, 4.196], [-3.038, 5.727, 4.196], [-7.596, 4.734, 4.484], [-4.557, 4.734, 4.484], [-1.519, 4.734, 4.484], [-9.113, 1.87, 5.035], [-6.082, 1.883, 5.025], [-3.033, 1.884, 5.027], [-7.603, 4.267, 6.264], [-4.558, 4.267, 6.267], [-1.51, 4.286, 6.271], [-6.077, 1.405, 6.786], [-9.11, 1.397, 6.798], [-3.038, 1.409, 6.794], [-4.558, 0.406, 7.035], [-1.52, 0.42, 7.123], [-7.59, 0.42, 7.162], [-3.041, 4.644, 7.407], [-6.081, 4.643, 7.408], [-9.108, 4.624, 7.421], [-3.023, 2.762, 8.087], [-6.104, 2.739, 8.101], [-9.11, 2.715, 8.132], [-7.59, 4.772, 8.835], [-1.519, 4.789, 8.843], [-4.575, 4.811, 8.854], [-4.543, 2.932, 9.442], [-7.581, 2.858, 9.511], [-1.52, 2.894, 9.518], [-4.557, 1.033, 9.642], [-1.567, 1.016, 9.902], [-7.609, 0.945, 10.019], [-7.539, 6.106, 10.13], [-1.577, 6.12, 10.144], [-4.646, 6.142, 10.237], [-9.089, 3.22, 10.678], [-3.05, 3.177, 10.697], [-6.033, 3.099, 10.719], [-3.01, 4.676, 12.097], [-6.414, 5.588, 12.277], [-8.931, 4.356, 12.374], [-5.636, 2.074, 12.479], [-4.53, 3.97, 14.08], [-7.363, 3.182, 14.189], [-6.441, 5.706, 14.972], [-2.566, 2.451, 15.049], [-8.301, 0.804, 15.039], [-3.296, 5.599, 15.944], [-5.68, 2.589, 16.194], [-9.192, 3.828, 16.082], [-8.102, 6.174, 17.174], [-3.751, 0.977, 17.218], [-6.145, 4.566, 18.287], [-8.55, 1.623, 18.294], [-2.744, 3.434, 18.254], [-2.003, 0.332, 19.272], [-9.264, 4.69, 19.309], [-5.37, 1.49, 19.426], [-4.455, 4.047, 20.427], [-7.37, 3.038, 20.47], [-6.522, 5.555, 21.585], [-2.579, 2.396, 21.617], [-8.288, 0.7, 21.802], [-9.086, 3.756, 22.601], [-3.366, 5.503, 22.556], [-5.632, 2.489, 22.614], [-8.133, 6.11, 23.966]]}, "structure_relaxed_in_r2scan": {"lattice_angstrom": [[-1.519, 6.128, 0.0], [-9.115, 0.0, 0.0], [-0.903, -0.118, 38.733]], "species": ["Pd", "Sn", "Sn", "Sn", "Sn", "Sn", "Sn", "Pd", "Pd", "O", "O", "O", "Ga", "Ga", "Ga", "O", "O", "O", "Ga", "Ga", "Ga", "O", "O", "O", "O", "O", "O", "Ga", "Ga", "Ga", "O", "O", "O", "Ga", "Ga", "Ga", "O", "O", "O", "O", "O", "O", "Ga", "Ga", "Ga", "O", "O", "O", "Ga", "Ga", "Ga", "O", "O", "O", "O", "O", "O", "Ga", "Ga", "Ga", "O", "O", "O", "Ga", "Ga", "Ga", "O", "O", "O", "O", "O", "O", "Ga", "Ga", "Ga", "O", "O", "O", "Ga", "Ga", "Ga", "O", "O", "O", "O", "O", "O", "Ga", "Ga", "Ga", "O", "O", "O", "Ga", "Ga", "Ga", "O", "O", "O", "O", "O", "O", "Ga", "Ga", "Ga", "O", "O", "O", "Ga", "Ga", "Ga", "O", "O", "O", "O", "O", "O", "Ga", "Ga", "Ga", "O", "O", "O", "Ga", "Ga", "Ga", "O", "O", "O", "Sn", "Pd", "Sn", "Sn", "Pd", "Pd", "Sn", "Sn", "Sn", "Sn", "Sn", "Sn", "Pd", "Pd", "Sn", "Sn", "Sn", "Sn", "Sn", "Sn", "Pd", "Pd", "Sn", "Sn", "Sn", "Sn", "Sn", "Sn", "Pd"], "cartesian_positions_angstrom": [[-2.744, 1.227, -14.775], [-4.978, 4.784, -14.066], [-1.298, 3.516, -13.984], [-7.694, 1.794, -13.79], [-1.063, 0.253, -12.693], [-4.478, 1.354, -12.556], [-8.379, 5.043, -12.392], [-3.248, 3.77, -12.242], [-6.202, 3.404, -12.222], [-4.523, 0.303, -10.754], [-7.506, 0.096, -10.733], [-1.499, 0.289, -10.682], [-1.624, 3.375, -10.248], [-7.587, 3.383, -10.129], [-4.565, 3.385, -10.105], [-9.14, 2.406, -9.983], [-6.088, 2.369, -9.678], [-3.066, 2.375, -9.608], [-9.077, 0.482, -9.524], [-6.053, 0.467, -9.491], [-3.025, 0.485, -9.482], [-1.514, 4.709, -8.866], [-4.568, 4.747, -8.821], [-7.575, 4.718, -8.804], [-7.612, 0.642, -8.125], [-1.491, 0.63, -8.091], [-4.569, 0.624, -8.077], [-9.12, 4.864, -7.438], [-3.024, 4.88, -7.419], [-6.078, 4.881, -7.385], [-9.109, 2.954, -7.13], [-6.073, 2.975, -7.04], [-3.038, 2.986, -7.015], [-1.519, 1.976, -6.803], [-7.592, 1.969, -6.8], [-4.553, 1.975, -6.788], [-1.505, 5.216, -6.261], [-7.613, 5.227, -6.252], [-4.549, 5.236, -6.25], [-7.598, 1.499, -5.027], [-4.558, 1.488, -5.017], [-1.514, 1.5, -5.026], [-1.519, 4.751, -4.484], [-7.596, 4.751, -4.484], [-4.557, 4.751, -4.484], [-9.115, 3.757, -4.196], [-6.076, 3.757, -4.196], [-3.038, 3.757, -4.196], [-9.115, 1.848, -3.866], [-6.076, 1.848, -3.866], [-3.038, 1.848, -3.866], [-1.519, 6.085, -3.178], [-7.596, 6.085, -3.178], [-4.557, 6.085, -3.178], [-7.596, 2.013, -2.462], [-4.557, 2.013, -2.462], [-1.519, 2.013, -2.462], [-7.596, 0.123, -1.775], [-4.557, 0.123, -1.775], [-1.519, 0.123, -1.775], [-9.115, 4.341, -1.445], [-6.076, 4.341, -1.445], [-3.038, 4.341, -1.445], [-7.596, 3.348, -1.156], [-4.557, 3.348, -1.156], [-1.519, 3.348, -1.156], [-9.115, 0.476, -0.616], [-6.076, 0.476, -0.616], [-3.038, 0.476, -0.616], [-7.596, 2.88, 0.616], [-4.557, 2.88, 0.616], [-1.519, 2.88, 0.616], [-9.115, 0.008, 1.156], [-6.076, 0.008, 1.156], [-3.038, 0.008, 1.156], [-9.115, 5.143, 1.445], [-6.076, 5.143, 1.445], [-3.038, 5.143, 1.445], [-9.115, 3.233, 1.775], [-6.076, 3.233, 1.775], [-3.038, 3.233, 1.775], [-9.115, 1.343, 2.462], [-6.076, 1.343, 2.462], [-3.038, 1.343, 2.462], [-7.596, 3.399, 3.178], [-4.557, 3.399, 3.178], [-1.519, 3.399, 3.178], [-7.596, 1.509, 3.866], [-4.557, 1.509, 3.866], [-1.519, 1.509, 3.866], [-9.115, 5.727, 4.196], [-6.076, 5.727, 4.196], [-3.038, 5.727, 4.196], [-7.596, 4.734, 4.484], [-4.557, 4.734, 4.484], [-1.519, 4.734, 4.484], [-9.113, 1.854, 5.032], [-6.083, 1.864, 5.02], [-3.036, 1.864, 5.02], [-7.609, 4.268, 6.259], [-4.567, 4.258, 6.252], [-1.514, 4.273, 6.259], [-6.084, 1.389, 6.792], [-9.118, 1.392, 6.808], [-3.045, 1.391, 6.795], [-4.566, 0.391, 7.023], [-1.525, 0.402, 7.091], [-7.6, 0.404, 7.138], [-3.05, 4.622, 7.405], [-6.087, 4.625, 7.418], [-9.115, 4.611, 7.431], [-3.04, 2.746, 8.074], [-6.115, 2.722, 8.095], [-9.114, 2.712, 8.135], [-7.596, 4.762, 8.833], [-1.535, 4.789, 8.815], [-4.588, 4.79, 8.811], [-4.56, 2.901, 9.439], [-7.597, 2.855, 9.536], [-1.536, 2.906, 9.528], [-4.567, 1.0, 9.654], [-1.583, 1.032, 9.854], [-7.642, 0.934, 10.005], [-7.561, 6.086, 10.167], [-1.616, 6.116, 10.145], [-4.642, 6.117, 10.22], [-9.115, 3.258, 10.703], [-3.077, 3.182, 10.676], [-6.038, 3.046, 10.714], [-3.074, 4.71, 12.062], [-6.44, 5.608, 12.339], [-8.897, 4.337, 12.454], [-5.652, 2.057, 12.511], [-4.551, 4.013, 14.096], [-7.342, 3.134, 14.224], [-6.453, 5.742, 15.001], [-2.522, 2.446, 14.907], [-8.21, 0.61, 14.767], [-3.208, 5.627, 15.948], [-5.665, 2.604, 16.223], [-9.221, 3.816, 16.069], [-8.123, 6.172, 17.134], [-3.747, 0.992, 17.175], [-6.139, 4.541, 18.332], [-8.53, 1.651, 18.328], [-2.759, 3.456, 18.29], [-1.984, 0.322, 19.197], [-9.259, 4.691, 19.287], [-5.336, 1.496, 19.452], [-4.458, 4.098, 20.49], [-7.323, 3.06, 20.484], [-6.505, 5.646, 21.65], [-2.586, 2.36, 21.582], [-8.231, 0.736, 21.891], [-9.112, 3.794, 22.496], [-3.291, 5.5, 22.576], [-5.575, 2.62, 22.627], [-8.055, 6.13, 23.996]]}}, {"contact_face": "(100)", "contact_strains_percent": [-6.2, -6.3], "area_angstrom2": 74.5, "formula": "Ga64O96Pd13Sn38", "electron_barrier_eV": 1.15, "hole_barrier_eV": 3.03, "interface_energy_J_per_m2": 0.87, "k_mesh": [4, 2, 1], "largest_force_eV_per_angstrom": 0.108, "relaxation_settled": true, "thickest_mixed_layer_angstrom": 0.0, "contact_atoms": 51, "contact_atoms_over_3.6_angstrom_from_the_semiconductors": 35, "structure_from_the_learned_potential": {"lattice_angstrom": [[-6.077, 0.0, 0.0], [0.0, -12.256, 0.0], [0.201, -0.694, 38.17]], "species": ["Sn", "Sn", "Sn", "Sn", "Sn", "Sn", "Sn", "Sn", "Pd", "Pd", "Pd", "Sn", "Sn", "Pd", "Sn", "Sn", "Sn", "Sn", "Sn", "O", "O", "O", "O", "Ga", "Ga", "Ga", "Ga", "O", "O", "O", "O", "Ga", "Ga", "Ga", "Ga", "O", "O", "O", "O", "O", "O", "O", "O", "Ga", "Ga", "Ga", "Ga", "O", "O", "O", "O", "Ga", "Ga", "Ga", "Ga", "O", "O", "O", "O", "O", "O", "O", "O", "Ga", "Ga", "Ga", "Ga", "O", "O", "O", "O", "Ga", "Ga", "Ga", "Ga", "O", "O", "O", "O", "O", "O", "O", "O", "Ga", "Ga", "Ga", "Ga", "O", "O", "O", "O", "Ga", "Ga", "Ga", "Ga", "O", "O", "O", "O", "O", "O", "O", "O", "Ga", "Ga", "Ga", "Ga", "O", "O", "O", "O", "Ga", "Ga", "Ga", "Ga", "O", "O", "O", "O", "O", "O", "O", "O", "Ga", "Ga", "Ga", "Ga", "O", "O", "O", "O", "Ga", "Ga", "Ga", "Ga", "O", "O", "O", "O", "O", "O", "O", "O", "Ga", "Ga", "Ga", "Ga", "O", "O", "O", "O", "Ga", "Ga", "Ga", "Ga", "O", "O", "O", "O", "O", "O", "O", "O", "Ga", "Ga", "Ga", "Ga", "O", "O", "O", "O", "Ga", "Ga", "Ga", "Ga", "O", "O", "O", "O", "Sn", "Sn", "Pd", "Sn", "Sn", "Sn", "Sn", "Sn", "Pd", "Pd", "Pd", "Pd", "Sn", "Sn", "Sn", "Sn", "Sn", "Sn", "Sn", "Sn", "Sn", "Sn", "Sn", "Sn", "Sn", "Sn", "Sn", "Sn", "Pd", "Pd", "Pd", "Pd"], "cartesian_positions_angstrom": [[-0.748, -0.072, -16.052], [-4.928, -8.351, -16.041], [-3.86, -5.21, -15.973], [-4.744, -2.236, -15.901], [-1.779, -9.354, -15.995], [-3.92, -11.353, -16.024], [-0.799, -6.153, -15.858], [-1.554, -3.215, -15.478], [-2.926, -7.306, -14.516], [-2.807, -1.032, -14.392], [-5.936, -10.39, -14.137], [-1.748, -8.965, -12.78], [-4.831, -8.186, -12.777], [-0.526, -2.752, -12.817], [-3.874, -11.317, -12.674], [-0.894, -0.161, -12.66], [-6.081, -5.407, -12.634], [-2.984, -5.351, -12.628], [-3.982, -2.517, -12.565], [-4.438, -12.038, -10.773], [-1.439, -12.071, -10.708], [-3.085, -6.019, -10.675], [-0.058, -5.991, -10.65], [-0.083, -2.756, -10.298], [-4.531, -8.847, -10.163], [-1.495, -8.889, -10.127], [-3.141, -2.78, -10.073], [-6.034, -9.882, -9.879], [-1.601, -3.763, -9.884], [-3.03, -9.873, -9.832], [-4.668, -3.788, -9.799], [-6.004, -11.793, -9.528], [-2.985, -11.783, -9.505], [-4.606, -5.68, -9.476], [-1.563, -5.67, -9.475], [-6.054, -1.435, -8.928], [-3.03, -1.41, -8.837], [-1.53, -7.566, -8.826], [-4.568, -7.556, -8.82], [-4.552, -11.638, -8.13], [-1.502, -11.634, -8.128], [-3.051, -5.507, -8.1], [-0.029, -5.517, -8.084], [-1.506, -1.271, -7.428], [-4.55, -1.275, -7.419], [-3.051, -7.41, -7.399], [-0.014, -7.404, -7.393], [-1.514, -3.179, -7.136], [-0.008, -9.319, -7.119], [-3.045, -9.321, -7.107], [-4.544, -3.177, -7.109], [-4.566, -10.307, -6.797], [-6.069, -4.161, -6.799], [-1.526, -10.311, -6.793], [-3.028, -4.171, -6.786], [-4.566, -7.043, -6.263], [-3.029, -0.91, -6.272], [-1.532, -7.046, -6.263], [0.007, -0.921, -6.284], [-4.56, -10.784, -5.035], [-3.036, -4.65, -5.03], [-1.519, -10.784, -5.032], [0.0, -4.642, -5.036], [-4.557, -7.505, -4.484], [-3.038, -1.377, -4.484], [-1.519, -7.505, -4.484], [0.0, -1.377, -4.484], [-4.557, -2.371, -4.196], [-3.038, -8.498, -4.196], [-1.519, -2.371, -4.196], [0.0, -8.498, -4.196], [-4.557, -4.28, -3.866], [-3.038, -10.408, -3.866], [-1.519, -4.28, -3.866], [0.0, -10.408, -3.866], [-4.557, -6.171, -3.178], [-3.038, -0.043, -3.178], [-1.519, -6.171, -3.178], [0.0, -0.043, -3.178], [-4.557, -10.242, -2.462], [-3.038, -4.115, -2.462], [-1.519, -10.242, -2.462], [0.0, -4.115, -2.462], [-4.557, -12.133, -1.775], [-3.038, -6.005, -1.775], [-1.519, -12.133, -1.775], [0.0, -6.005, -1.775], [-4.557, -1.787, -1.445], [-3.038, -7.915, -1.445], [-1.519, -1.787, -1.445], [0.0, -7.915, -1.445], [-4.557, -8.908, -1.156], [-3.038, -2.78, -1.156], [-1.519, -8.908, -1.156], [0.0, -2.78, -1.156], [-4.557, -5.652, -0.616], [-3.038, -11.78, -0.616], [-1.519, -5.652, -0.616], [0.0, -11.78, -0.616], [-4.557, -9.376, 0.616], [-3.038, -3.248, 0.616], [-1.519, -9.376, 0.616], [0.0, -3.248, 0.616], [-4.557, -6.119, 1.156], [-3.038, -12.247, 1.156], [-1.519, -6.119, 1.156], [0.0, -12.247, 1.156], [-4.557, -0.985, 1.445], [-3.038, -7.113, 1.445], [-1.519, -0.985, 1.445], [0.0, -7.113, 1.445], [-4.557, -2.894, 1.775], [-3.038, -9.022, 1.775], [-1.519, -2.894, 1.775], [0.0, -9.022, 1.775], [-4.557, -4.785, 2.462], [-3.038, -10.913, 2.462], [-1.519, -4.785, 2.462], [0.0, -10.913, 2.462], [-4.557, -8.857, 3.178], [-3.038, -2.729, 3.178], [-1.519, -8.857, 3.178], [0.0, -2.729, 3.178], [-4.557, -10.747, 3.866], [-3.038, -4.619, 3.866], [-1.519, -10.747, 3.866], [0.0, -4.619, 3.866], [-4.557, -0.401, 4.196], [-3.038, -6.529, 4.196], [-1.519, -0.401, 4.196], [0.0, -6.529, 4.196], [-4.557, -7.522, 4.484], [-3.038, -1.394, 4.484], [-1.519, -7.522, 4.484], [0.0, -1.394, 4.484], [-4.558, -4.243, 5.032], [-3.036, -10.378, 5.027], [-1.52, -4.244, 5.033], [0.001, -10.382, 5.034], [-4.565, -7.98, 6.262], [-3.03, -1.852, 6.278], [-1.525, -7.979, 6.262], [0.006, -1.848, 6.285], [-3.029, -10.864, 6.781], [-6.068, -10.873, 6.791], [-1.524, -4.713, 6.796], [-4.561, -4.712, 6.795], [-4.546, -11.85, 7.111], [-0.004, -5.703, 7.109], [-1.513, -11.85, 7.121], [-3.044, -5.704, 7.119], [-0.009, -7.614, 7.393], [-3.044, -7.62, 7.396], [-4.55, -1.495, 7.431], [-1.511, -1.495, 7.436], [-3.048, -9.519, 8.076], [-0.017, -9.519, 8.085], [-1.508, -3.39, 8.127], [-4.547, -3.39, 8.129], [-4.559, -7.472, 8.813], [-1.513, -7.465, 8.822], [-3.044, -1.351, 8.866], [-6.074, -1.333, 8.912], [-4.593, -9.372, 9.452], [-1.533, -9.374, 9.453], [-3.002, -3.243, 9.517], [-6.042, -3.226, 9.522], [-4.653, -11.259, 9.828], [-1.6, -11.274, 9.859], [-6.018, -5.139, 9.856], [-2.979, -5.153, 9.879], [-4.507, -6.16, 10.124], [-3.132, -0.002, 10.154], [-1.451, -6.157, 10.15], [-0.084, -0.02, 10.288], [-3.061, -9.048, 10.602], [-0.024, -9.017, 10.66], [-1.478, -2.949, 10.706], [-4.508, -2.956, 10.73], [-5.979, -9.76, 12.59], [-2.968, -9.229, 12.617], [-0.613, -0.05, 12.726], [-4.569, -3.579, 12.691], [-1.554, -2.625, 12.729], [-3.922, -0.391, 12.745], [-4.304, -6.511, 12.768], [-1.321, -6.599, 12.78], [-2.58, -4.771, 14.322], [-2.634, -11.067, 14.512], [-5.503, -1.89, 14.502], [-5.782, -7.799, 14.562], [-1.41, -0.677, 15.918], [-0.658, -3.747, 16.079], [-3.82, -9.069, 16.011], [-1.624, -6.722, 16.147], [-4.539, -5.927, 16.086], [-0.773, -9.8, 16.056], [-4.551, -12.114, 16.096], [-3.62, -2.918, 16.149], [-0.618, -2.931, 18.981], [-0.679, -9.028, 18.922], [-1.525, -12.17, 18.853], [-1.542, -5.979, 19.076], [-3.661, -3.792, 19.023], [-3.673, -9.887, 18.884], [-4.486, -0.758, 18.977], [-4.582, -6.843, 18.995], [-5.655, -4.87, 20.596], [-5.66, -11.02, 20.4], [-2.549, -1.876, 20.651], [-2.607, -7.959, 20.612]]}, "structure_relaxed_in_r2scan": {"lattice_angstrom": [[-6.077, 0.0, 0.0], [0.0, -12.256, 0.0], [0.254, -0.642, 38.078]], "species": ["Sn", "Sn", "Sn", "Sn", "Sn", "Sn", "Sn", "Sn", "Pd", "Pd", "Pd", "Sn", "Sn", "Pd", "Sn", "Sn", "Sn", "Sn", "Sn", "O", "O", "O", "O", "Ga", "Ga", "Ga", "Ga", "O", "O", "O", "O", "Ga", "Ga", "Ga", "Ga", "O", "O", "O", "O", "O", "O", "O", "O", "Ga", "Ga", "Ga", "Ga", "O", "O", "O", "O", "Ga", "Ga", "Ga", "Ga", "O", "O", "O", "O", "O", "O", "O", "O", "Ga", "Ga", "Ga", "Ga", "O", "O", "O", "O", "Ga", "Ga", "Ga", "Ga", "O", "O", "O", "O", "O", "O", "O", "O", "Ga", "Ga", "Ga", "Ga", "O", "O", "O", "O", "Ga", "Ga", "Ga", "Ga", "O", "O", "O", "O", "O", "O", "O", "O", "Ga", "Ga", "Ga", "Ga", "O", "O", "O", "O", "Ga", "Ga", "Ga", "Ga", "O", "O", "O", "O", "O", "O", "O", "O", "Ga", "Ga", "Ga", "Ga", "O", "O", "O", "O", "Ga", "Ga", "Ga", "Ga", "O", "O", "O", "O", "O", "O", "O", "O", "Ga", "Ga", "Ga", "Ga", "O", "O", "O", "O", "Ga", "Ga", "Ga", "Ga", "O", "O", "O", "O", "O", "O", "O", "O", "Ga", "Ga", "Ga", "Ga", "O", "O", "O", "O", "Ga", "Ga", "Ga", "Ga", "O", "O", "O", "O", "Sn", "Sn", "Pd", "Sn", "Sn", "Sn", "Sn", "Sn", "Pd", "Pd", "Pd", "Pd", "Sn", "Sn", "Sn", "Sn", "Sn", "Sn", "Sn", "Sn", "Sn", "Sn", "Sn", "Sn", "Sn", "Sn", "Sn", "Sn", "Pd", "Pd", "Pd", "Pd"], "cartesian_positions_angstrom": [[-0.744, -0.076, -15.974], [-4.965, -8.352, -16.008], [-3.808, -5.209, -15.979], [-4.798, -2.291, -15.706], [-1.837, -9.43, -15.954], [-3.941, -11.42, -15.971], [-0.777, -6.162, -15.86], [-1.604, -3.247, -15.562], [-2.948, -7.34, -14.519], [-2.767, -1.073, -14.293], [-5.916, -10.343, -14.102], [-1.761, -8.995, -12.784], [-4.863, -8.155, -12.749], [-0.546, -2.769, -12.836], [-3.854, -11.297, -12.671], [-0.864, -0.169, -12.638], [-6.159, -5.45, -12.634], [-2.941, -5.442, -12.628], [-3.991, -2.747, -12.637], [-4.43, -12.028, -10.769], [-1.434, -12.07, -10.689], [-3.088, -6.006, -10.636], [-0.049, -5.958, -10.607], [-0.08, -2.76, -10.289], [-4.518, -8.822, -10.173], [-1.489, -8.87, -10.146], [-3.14, -2.742, -10.13], [-6.027, -9.86, -9.838], [-1.604, -3.735, -9.842], [-3.021, -9.857, -9.786], [-4.659, -3.759, -9.753], [-5.995, -11.768, -9.527], [-2.979, -11.768, -9.504], [-4.602, -5.655, -9.459], [-1.562, -5.646, -9.464], [-6.052, -1.418, -8.907], [-3.029, -1.401, -8.826], [-1.527, -7.557, -8.806], [-4.564, -7.548, -8.787], [-4.549, -11.626, -8.119], [-1.5, -11.621, -8.112], [-3.047, -5.493, -8.076], [-0.03, -5.502, -8.056], [-1.504, -1.255, -7.44], [-4.549, -1.262, -7.435], [-3.05, -7.398, -7.407], [-0.011, -7.392, -7.403], [-1.51, -3.156, -7.093], [-0.008, -9.304, -7.079], [-3.045, -9.306, -7.065], [-4.544, -3.157, -7.066], [-4.565, -10.296, -6.801], [-6.067, -4.144, -6.794], [-1.525, -10.298, -6.795], [-3.026, -4.149, -6.788], [-4.565, -7.036, -6.247], [-3.029, -0.905, -6.262], [-1.532, -7.044, -6.25], [0.008, -0.915, -6.272], [-4.56, -10.766, -5.024], [-3.035, -4.629, -5.019], [-1.519, -10.767, -5.02], [0.0, -4.624, -5.02], [-4.557, -7.505, -4.484], [-3.038, -1.377, -4.484], [-1.519, -7.505, -4.484], [0.0, -1.377, -4.484], [-4.557, -2.371, -4.196], [-3.038, -8.498, -4.196], [-1.519, -2.371, -4.196], [0.0, -8.498, -4.196], [-4.557, -4.28, -3.866], [-3.038, -10.408, -3.866], [-1.519, -4.28, -3.866], [0.0, -10.408, -3.866], [-4.557, -6.171, -3.178], [-3.038, -0.043, -3.178], [-1.519, -6.171, -3.178], [0.0, -0.043, -3.178], [-4.557, -10.242, -2.462], [-3.038, -4.115, -2.462], [-1.519, -10.242, -2.462], [0.0, -4.115, -2.462], [-4.557, -12.133, -1.775], [-3.038, -6.005, -1.775], [-1.519, -12.133, -1.775], [0.0, -6.005, -1.775], [-4.557, -1.787, -1.445], [-3.038, -7.915, -1.445], [-1.519, -1.787, -1.445], [0.0, -7.915, -1.445], [-4.557, -8.908, -1.156], [-3.038, -2.78, -1.156], [-1.519, -8.908, -1.156], [0.0, -2.78, -1.156], [-4.557, -5.652, -0.616], [-3.038, -11.78, -0.616], [-1.519, -5.652, -0.616], [0.0, -11.78, -0.616], [-4.557, -9.376, 0.616], [-3.038, -3.248, 0.616], [-1.519, -9.376, 0.616], [0.0, -3.248, 0.616], [-4.557, -6.119, 1.156], [-3.038, -12.247, 1.156], [-1.519, -6.119, 1.156], [0.0, -12.247, 1.156], [-4.557, -0.985, 1.445], [-3.038, -7.113, 1.445], [-1.519, -0.985, 1.445], [0.0, -7.113, 1.445], [-4.557, -2.894, 1.775], [-3.038, -9.022, 1.775], [-1.519, -2.894, 1.775], [0.0, -9.022, 1.775], [-4.557, -4.785, 2.462], [-3.038, -10.913, 2.462], [-1.519, -4.785, 2.462], [0.0, -10.913, 2.462], [-4.557, -8.857, 3.178], [-3.038, -2.729, 3.178], [-1.519, -8.857, 3.178], [0.0, -2.729, 3.178], [-4.557, -10.747, 3.866], [-3.038, -4.619, 3.866], [-1.519, -10.747, 3.866], [0.0, -4.619, 3.866], [-4.557, -0.401, 4.196], [-3.038, -6.529, 4.196], [-1.519, -0.401, 4.196], [0.0, -6.529, 4.196], [-4.557, -7.522, 4.484], [-3.038, -1.394, 4.484], [-1.519, -7.522, 4.484], [0.0, -1.394, 4.484], [-4.56, -4.263, 5.022], [-3.037, -10.395, 5.017], [-1.521, -4.266, 5.023], [0.0, -10.399, 5.022], [-4.571, -7.984, 6.254], [-3.031, -1.86, 6.262], [-1.532, -7.984, 6.251], [0.003, -1.854, 6.269], [-3.034, -10.875, 6.786], [-6.072, -10.88, 6.795], [-1.532, -4.73, 6.8], [-4.569, -4.728, 6.797], [-4.551, -11.866, 7.07], [-0.012, -5.721, 7.079], [-1.516, -11.862, 7.09], [-3.051, -5.723, 7.084], [-0.02, -7.628, 7.409], [-3.05, -7.635, 7.41], [-4.553, -1.51, 7.435], [-1.513, -1.506, 7.441], [-3.058, -9.53, 8.069], [-0.033, -9.528, 8.076], [-1.51, -3.4, 8.111], [-4.551, -3.401, 8.108], [-4.576, -7.48, 8.806], [-1.529, -7.475, 8.813], [-3.045, -1.357, 8.835], [-6.078, -1.346, 8.878], [-4.623, -9.382, 9.462], [-1.567, -9.39, 9.467], [-2.997, -3.253, 9.51], [-6.042, -3.24, 9.518], [-4.669, -11.269, 9.774], [-1.615, -11.297, 9.844], [-6.024, -5.151, 9.828], [-2.976, -5.159, 9.836], [-4.502, -6.164, 10.138], [-3.156, -0.019, 10.161], [-1.455, -6.168, 10.174], [-0.087, -0.031, 10.272], [-3.102, -9.076, 10.605], [-0.069, -9.055, 10.662], [-1.476, -2.954, 10.695], [-4.504, -2.961, 10.695], [-6.122, -9.776, 12.617], [-3.161, -9.121, 12.655], [-0.591, -0.072, 12.724], [-4.531, -3.524, 12.691], [-1.554, -2.642, 12.738], [-3.933, -0.386, 12.724], [-4.357, -6.411, 12.776], [-1.348, -6.674, 12.79], [-2.551, -4.778, 14.268], [-2.561, -11.036, 14.39], [-5.55, -1.893, 14.493], [-5.718, -7.863, 14.529], [-1.407, -0.627, 15.926], [-0.637, -3.762, 16.067], [-3.754, -9.119, 15.992], [-1.497, -6.662, 16.092], [-4.462, -5.98, 16.072], [-0.702, -9.856, 16.014], [-4.492, -12.132, 15.999], [-3.625, -2.959, 16.08], [-0.624, -2.941, 18.936], [-0.654, -9.018, 18.84], [-1.437, -12.224, 18.858], [-1.514, -5.972, 19.048], [-3.687, -3.683, 18.949], [-3.654, -9.858, 18.856], [-4.438, -0.7, 18.93], [-4.538, -6.844, 18.966], [-5.582, -4.857, 20.523], [-5.627, -10.964, 20.38], [-2.517, -1.884, 20.682], [-2.558, -7.986, 20.58]]}}], "notes_on_the_results": {"notes": ["the search could add or remove atoms at the chemical potentials given, as if from a reservoir, and the interface energy includes what that gained; had the two crystals been their only source, with pure elements left over, the same cells would give 1.18 J/m², or less if those elements reacted in turn", "the valence edge is the highest level on the k-mesh, without spin–orbit coupling, so the gap and the hole barrier may be a little over this method's converged values"]}, "run_times": ["structure search with the learned potential PET-MAD, 2 runs (158 to 211 atoms): 485 to 821 s each on 16 vCPUs (AMD EPYC, Intel Xeon).", "r²SCAN relaxation, 2 runs (158 to 211 atoms): 234 to 401 s each on 16 vCPUs (AMD EPYC).", "r²SCAN single point (158 atoms): 612 s on 16 vCPUs (AMD EPYC).", "r²SCAN single point (211 atoms): 545 s on 16 vCPUs (Intel Xeon)."]}